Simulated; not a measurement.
{"formula": "EuVO4", "space_group": "I4_1/amd", "property": "the gap and the moments in a hybrid functional", "method": {"name": "a hybrid functional, starting from the crystal as relaxed in r²SCAN", "program": "dft", "settings": {"hybrid": "PBE0"}, "run_in": "PBE0", "as_run": ["The DFT code calculated the crystal as relaxed in r²SCAN, with no atom moved and in its magnetic order, in PBE0, which has 25% exact exchange at every range, with the rest of exchange and correlation from PBE."], "in_general": "Bands and any moments are made self-consistent in the hybrid from the ground state's magnetic order, with atoms held and without spin–orbit coupling. The less a crystal screens, the more exact exchange it needs. In our tests against 125 nonmagnetic solids' measured gaps, HSE06 was mostly nearer where PBE0 gave under 5 eV, which averaged 0.5 too wide. PBE0 was nearer above. Beyond 6.5 eV both fell short. The DFT code gives the levels and the moments, and our own scripts find the band edges among them."}, "notes": ["The DFT code calculated the crystal as relaxed in r²SCAN, with no atom moved and in its magnetic order, in PBE0, which has 25% exact exchange at every range, with the rest of exchange and correlation from PBE."], "values": {"band_gap_by_PBE0_in_eV": 4.25}, "structure": {"origin_choice": 2, "cell": {"a": 7.247, "c": 6.36}, "sites": [["Eu", "4a", 0, 0.75, 0.125], ["V", "4b", 0, 0.25, 0.375], ["O", "16h", 0, 0.0685, 0.2036]], "relaxed_in": "r²SCAN", "starting_structure": "a calculated one from the Materials Project"}, "notes_on_the_results": {"notes": ["Band gap (PBE0): 4.25 eV, direct, at Γ. Both edges belong to the majority spin. The conduction bands are as low at a point near k = (0, 0, 0.4), to within 0.01 eV. r²SCAN's own gap is 0.50 eV, from a point near k = (0, 0, 0.72) to a point near k = (0, 0, 0.44), and its least direct gap within one spin is 0.53 eV. Here k is in the reciprocal axes of the conventional cell.", "Moments in PBE0: Eu 5.90 (5.93 before) μB, with a net moment of 6.00 μB per formula unit."]}, "run_times": {"this_calculation": ["PBE0 single point (12 atoms, 45 k-points, spin-polarised): 18 s on 16 vCPUs (Intel Xeon).", "PBE0 single point with band energies (12 atoms, 45 k-points, bands at 8 k-points, spin-polarised): 37 s on 16 vCPUs (Intel Xeon).", "Together these used 15 vCPU-minutes."]}}